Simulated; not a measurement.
{"formula": "Ag2Ga2Se3S", "space_group": "C2", "property": "point defect", "of": {"defect": "Se vacancy", "site": ["Se", "4c", 0.2429, 0.2359, 0.2699]}, "method": {"name": "DD-RSH-CAM supercell at one k-point, with the atoms held where r²SCAN left them after a search in PBEsol, and corrected for its size", "program": "VASP 6.6.1, with our DFT code for the band gap and the permittivities, and pydefect 0.10.1 for the correction", "known_error": "Seven anion vacancies' levels were 0.2 eV from measured ones on average."}, "notes": ["Only the nearest neighbours are listed, so longer bonds may be left out.", "The remaining notes are on the crystal's structure and ground state.", "r²SCAN puts Cu's and Ag's filled d levels too high, so such a compound's gap is typically 0.6 to 1.1 eV too narrow, and can close."], "caution": "Some of these results are doubtful; see the notes after them.", "values": {"host_band_gap_eV": 2.11, "stable_charges": [2, 0, -1, -2], "transition_levels": [{"charges": "+2/0", "above_valence_band_eV": 0.98, "below_conduction_band_eV": 1.12}, {"charges": "0/-1", "above_valence_band_eV": 1.67, "below_conduction_band_eV": 0.44}, {"charges": "-1/-2", "above_valence_band_eV": 2.01, "below_conduction_band_eV": 0.09}]}, "structure": {"cell": {"a": 12.29, "b": 6.011, "c": 5.883, "beta": 118.43}, "sites": [["Ag", "4c", 0.1139, 0, 0.8276], ["Ga", "4c", 0.1246, 0.4961, 0.3764], ["Se", "2a", 0, 0.7206, 0], ["Se", "4c", 0.2429, 0.2359, 0.2699], ["S", "2b", 0, 0.3002, 0.5]], "relaxed_in": "r²SCAN", "starting_structure": "a calculated one from the Materials Project"}, "ground_state": {"method": "r²SCAN", "program": "our DFT code", "energy_above_hull_meV_per_atom": 2, "magnetic_order": "none"}, "notes_on_the_results": {"notes": ["Charges from +2 to −2 were calculated, in a supercell of 48 atoms whose images lie 10.9 Å apart. There, at one mean-value k-point, away from Γ, VASP relaxed 14 defect structures with PBEsol, and then, with r²SCAN, the best at each charge that the defect held. A relaxation stops, often at its first step in the second functional, once it is predicted to gain under 4 meV more in the first or 8 meV in the second, and that gain is counted. One that runs out of steps may have up to 50 meV left. The size correction (after Kumagai and Oba) uses a static permittivity of 10.1 to 10.4 by axis. Of two sites it is on the one that is lowest at a charge of +2, by 0.08 eV in PBEsol. Its other charges were started only there, and on another site its levels may differ.", "VASP then ran DD-RSH-CAM on five of the defect's structures and on the perfect cell, with the atoms held. Those are the states that were stable in r²SCAN or might become so, and the hybrid hasn't tested any other charge. The valence-band top is the perfect cell's highest level, moved by r²SCAN's step from its k-point to the true top, and the gap of 2.1 eV is DD-RSH-CAM's by our DFT code. DD-RSH-CAM's share of exact exchange falls from 100% at short range to 14% at long range, which is the inverse of the crystal's electronic permittivity, and is half way between at 0.4 Å.", "As the Fermi level rises through the gap, the defect's charge goes from +2 to 0, then −1, then −2. (+2/0) lies 0.98 eV above the valence-band top and 1.12 eV below the conduction-band bottom. It takes more than one electron at once (negative U), and there the charge +1 lies 0.83 eV higher. (0/−1) lies 1.67 eV above the valence-band top and 0.44 eV below the conduction-band bottom. (−1/−2) lies 2.01 eV above the valence-band top and 0.09 eV below the conduction-band bottom.", "Counting from the valence-band top, the study from r²SCAN's energies, in HSE06's gap of 1.6 eV, has (+2/0) at 0.54 eV; (0/−1) at 1.30 eV. That puts (+2/0) 1.10 eV and (0/−1) 0.34 eV below HSE06's conduction-band bottom.", "At a charge of +2, its 2 nearest Ga (at first 2.41 Å away) move about 0.85 Å outwards, and its 2 nearest Ag (at first 2.63 to 2.71 Å away) move about 0.6 Å outwards. At a charge of 0, one Ag atom nearby moves 1.3 Å towards the site, and then has 1 Ag at 2.72 Å, 1 S at 2.77 Å, 2 Se at 2.80 to 3.22 Å and 2 Ga at 2.92 to 3.04 Å, while one other Ag atom moves 1.2 Å towards the site. At a charge of −1, with one unpaired electron and 50% of the atoms' spin on two Ga and one Se, one Ag atom nearby moves 1.5 Å towards the site, and then has 2 Ga at 2.72 to 2.91 Å, 2 Ag at 2.75 to 3.40 Å, 1 Se at 2.83 Å and 1 S at 2.83 Å, while one other Ag atom moves 1.2 Å towards the site. At a charge of −2, one Ag atom nearby moves 1.4 Å towards the site, and then has 2 Ga at 2.61 to 2.93 Å, 1 Ag at 2.81 Å, 1 Se at 2.82 Å and 1 S at 2.86 Å, while one other Ag atom moves 1.1 Å towards the site.", "That near the conduction-band bottom, and at so high a charge, (−1/−2) may not lie in the gap at all, given the error of the correction for the cell's size."]}, "run_times": {"this_property": ["Our DFT code, r²SCAN DFPT permittivity and Born charges with their ground state (8 atoms, 135 k-points, 594-point k-mesh for the density and further k-points of its own for the field's response): 3.6 min on 16 vCPUs (AMD EPYC).", "Our DFT code, RPA@r²SCAN dielectric matrix at one q-point with its ground state (8 atoms, 4 k-points, 797 empty bands, 150 eV screening cutoff): 16 s on 16 vCPUs (AMD EPYC).", "Our DFT code, DD-RSH-CAM single point (8 atoms, 75 k-points): 1.8 min on 16 vCPUs (AMD EPYC).", "Our DFT code, DD-RSH-CAM's screened stand-in single point with band energies (8 atoms, 75 k-points, bands at 1 k-point): 1.8 min on 16 vCPUs (AMD EPYC).", "Our DFT code, r²SCAN single point (8 atoms, 60 k-points): 11 s on 4 vCPUs (AMD EPYC).", "Our DFT code, HSE06 single point with band energies (8 atoms, 75 k-points, bands at 1 k-point): 1.7 min on 16 vCPUs (AMD EPYC).", "Our DFT code, r²SCAN single point with band energies (8 atoms, 5×5×5 k-mesh, bands at 4 k-points): 20 s on 4 vCPUs (AMD EPYC).", "Our DFT code, r²SCAN DFPT Γ-point phonons, permittivity and Born charges with their ground state (8 atoms, 135 k-points, 594-point k-mesh for the density and further k-points of its own for the field's response): 5.2 min on 16 vCPUs (AMD EPYC).", "pydefect, finite-size charge corrections, 22 runs: 2 to 3 s each on 4 vCPUs, summing to 48 s.", "Its runs, timed or not, include those on the perfect crystal, and the semilocal search for the defect's structures."]}}